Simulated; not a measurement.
{"formula": "Mg3IrCu", "space_group": "Cmcm", "property": "orbital make-up of the electronic states", "method": {"name": "r²SCAN, with Löwdin's projections of the states", "program": "our DFT code", "known_error": "In our tests on 61 crystals, our DFT code and VASP agreed within 0.05 eV on a centre and 1 point on a share nine times in ten, but another choice of orbitals often changes a share by 10 to 60% of itself, and typically moves a centre by 0.1 eV, or by 0.3 for an early metal's d and 0.7 for a metal's p."}, "notes": ["Our DFT code projects the states on free atoms' orbitals, made orthogonal by Löwdin's method, and our own script averages over energy, so counts and shares are approximate.", "A shell's centre is the mean energy of the middle 80% of its filled states, over all its element's atoms, and its marks are the means around their 10% and 90% points. Its count includes its share of the bonds, so a formally empty shell has one too.", "Energies are from the Fermi level, and states are counted down to −12 eV. A shell may have gaps between its marks, so its centre is a mean and needn't be a level. Weight in a distant band can pull a mark far out, and the centre too.", "Densities of states are of both spins, and are converged to about 5%, except beside narrow peaks and in dips. Those at the Fermi level are averaged over about 0.1 eV, so beside a steep edge they take in its tail.", "These states are calculated without spin–orbit coupling, which would split Ir 5d."], "caution": "Some of these results are doubtful; see the notes after them.", "structure": {"cell": {"a": 4.461, "b": 16.319, "c": 4.457}, "sites": [["Mg", "4c", 0, 0.0653, 0.25], ["Mg", "4c", 0, 0.2492, 0.25], ["Mg", "4c", 0, 0.4309, 0.25], ["Ir", "4c", 0, 0.8453, 0.25], ["Cu", "4c", 0, 0.6613, 0.25]], "relaxed_in": "r²SCAN", "starting_structure": "a calculated one from the Alexandria database"}, "values": {"filled_shells": {"Ir 5d": {"electrons_per_atom": 8.8, "centre_eV": -2.32, "lower_mark_eV": -3.8, "upper_mark_eV": -1.2}, "Cu 3d": {"electrons_per_atom": 9.8, "centre_eV": -3.14, "lower_mark_eV": -3.8, "upper_mark_eV": -2.2}}, "states_at_the_fermi_level_per_eV_per_atom": 0.34, "mean_states_per_eV_per_atom_in_ranges_from_the_fermi_level": {"−1.5 to 0 eV": 0.4, "−0.3 to 0 eV": 0.35, "0 to 0.3 eV": 0.36, "0 to 1.5 eV": 0.32}, "shares_at_the_fermi_level_percent": {"Ir 5d": 27, "Cu 3d": 5, "the rest": 68}, "states_at_the_fermi_level_per_eV_per_atom_of_its_element": {"Ir 5d": 0.47, "Cu 3d": 0.086}}, "ground_state": {"method": "r²SCAN", "program": "our DFT code", "energy_above_hull_meV_per_atom": 66, "magnetic_order": "none"}, "notes_on_the_results": {"notes": ["Within 1.5 eV of the Fermi level the density of states, per eV and atom and averaged over about 0.1 eV, is highest (0.67) at the lower end of that range. Within 1.5 eV of the Fermi level it is lowest (0.27) at the upper end of that range.", "The rest of the states lies in shells that aren't named, such as most elements' outer s, or in no orbital, as between the atoms. At the Fermi level it is so large that the named shells are a poor description. Most metals' empty p shells aren't projected on, so their neighbours' counts and shares take in part of that weight."]}, "run_times": {"this_property": ["Our DFT code, r²SCAN single point with density of states (10 atoms, 8×8×8 k-mesh, 15×15×15 k-mesh for the density of states): 31 s on 16 vCPUs (AMD EPYC)."]}}